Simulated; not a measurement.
{"formula": "Sc5Si3", "space_group": "P6_3/mcm", "property": "formation and cohesive energy", "units": {"formation energy": "eV per atom", "cohesive energy": "eV per atom"}, "notes": ["These energies are for 0 K, without zero-point motion, and without spin–orbit coupling unless their method names it.", "The starting structure is a calculated one from the Materials Project, with 16 atoms in the primitive cell.", "A method without structure_from relaxed the crystal itself. Its time sums all of its runs on this crystal, with any search of magnetic orders. A method with structure_from starts from that ground state, whose runs its time leaves out, and so does one with relaxed_again_from, which then relaxes the crystal by its own method. Runs on elements and free atoms, which many crystals share, are mostly left out too. Machines differ, so like runs' times can differ severalfold. K-points are counted before symmetry."], "calculated": {"learned potentials": [{"method": "MACE-MPA-0 (a learned potential that was trained on PBE), at its own relaxed structure and not DFT's", "program": "UPET 0.3.1; MACE 0.3.16; ASE 3.30", "values": {"formation energy": -0.767}, "vCPU_hours": 0.2, "longest_run": "The learned potentials MACE-MPA-0, PET-MAD, PET-OMat and PET-OMATPES, relaxation in each (36 atoms): 32 s on 4 vCPUs (AMD EPYC)", "time_is_shared_with": ["PET-MAD", "PET-OMATPES", "PET-OMat"]}, {"method": "PET-MAD (a learned potential that was trained on r²SCAN), at its own relaxed structure and not DFT's", "program": "UPET 0.3.1; MACE 0.3.16; ASE 3.30", "values": {"formation energy": -0.828}, "vCPU_hours": 0.2, "longest_run": "The learned potentials MACE-MPA-0, PET-MAD, PET-OMat and PET-OMATPES, relaxation in each (36 atoms): 32 s on 4 vCPUs (AMD EPYC)", "time_is_shared_with": ["PET-OMATPES", "PET-OMat", "MACE-MPA-0"]}, {"method": "PET-OMat (a learned potential that was trained on PBE), at its own relaxed structure and not DFT's", "program": "UPET 0.3.1; MACE 0.3.16; ASE 3.30", "values": {"formation energy": -0.767}, "vCPU_hours": 0.2, "longest_run": "The learned potentials MACE-MPA-0, PET-MAD, PET-OMat and PET-OMATPES, relaxation in each (36 atoms): 32 s on 4 vCPUs (AMD EPYC)", "time_is_shared_with": ["PET-MAD", "PET-OMATPES", "MACE-MPA-0"]}, {"method": "PET-OMATPES (a learned potential that was trained on r²SCAN), at its own relaxed structure and not DFT's", "program": "UPET 0.3.1; MACE 0.3.16; ASE 3.30", "values": {"formation energy": -0.797}, "vCPU_hours": 0.2, "longest_run": "The learned potentials MACE-MPA-0, PET-MAD, PET-OMat and PET-OMATPES, relaxation in each (36 atoms): 32 s on 4 vCPUs (AMD EPYC)", "time_is_shared_with": ["PET-MAD", "PET-OMat", "MACE-MPA-0"]}], "the local density approximation": [{"method": "LDA", "program": "our DFT code", "notes": ["Its PAW files were made for PBE, and in tests two programs' LDA formation energies typically differed by 0.01 eV per atom, and by 0.02 in oxides."], "values": {"formation energy": -0.827}, "vCPU_hours": 0.21, "longest_run": "Our DFT code, LDA single point (16 atoms, 441 k-points): 23 s on 4 vCPUs (Intel Xeon)"}], "GGAs": [{"method": "AM05", "program": "VASP 6.6.1", "values": {"formation energy": -0.815}}, {"method": "BLYP", "program": "our DFT code", "values": {"formation energy": -0.685}, "vCPU_hours": 0.59, "longest_run": "Our DFT code, BLYP single point (16 atoms, 150 k-points, spin-polarised, light settings): 36 s on 16 vCPUs (Intel Xeon)"}, {"method": "PBE", "program": "VASP 6.6.1", "values": {"formation energy": -0.771}}, {"method": "PBE", "program": "our DFT code", "values": {"formation energy": -0.771}, "vCPU_hours": 0.64, "longest_run": "Our DFT code, PBE single point (32 atoms, 108 k-points, spin-polarised, light settings): 49 s on 16 vCPUs (Intel Xeon)"}, {"method": "PBEsol", "program": "our DFT code", "values": {"formation energy": -0.82}, "vCPU_hours": 0.36, "longest_run": "Our DFT code, PBEsol single point (16 atoms, 150 k-points, spin-polarised, light settings): 27 s on 4 vCPUs (AMD EPYC)"}, {"method": "PBEsol", "program": "VASP 6.6.1", "values": {"formation energy": -0.82}}, {"method": "revPBE", "program": "our DFT code", "values": {"formation energy": -0.752}, "vCPU_hours": 0.62, "longest_run": "Our DFT code, revPBE single point (32 atoms, 108 k-points, spin-polarised, light settings): 44 s on 16 vCPUs (Intel Xeon)", "notes_on_the_results": {"notes": ["Its formation energy is from hcp Sc (space group P6_3/mmc, ferromagnetic in revPBE, unlike the real metal) and Si (space group Fd-3m)."]}}, {"method": "RPBE", "program": "our DFT code", "notes": ["Its formation energy is from hcp Sc (space group P6_3/mmc, ferromagnetic in RPBE, unlike the real metal) and Si (space group Fd-3m)."], "values": {"formation energy": -0.744}, "vCPU_hours": 0.55, "longest_run": "Our DFT code, RPBE single point (16 atoms, 150 k-points, spin-polarised, light settings): 33 s on 16 vCPUs (Intel Xeon)"}], "GGAs with dispersion forces": [{"method": "BEEF-vdW", "program": "VASP 6.6.1", "values": {"formation energy": -0.751}, "notes_on_the_results": {"notes": ["Its formation energy is from hcp Sc (space group P6_3/mmc, ferromagnetic in BEEF-vdW, unlike the real metal) and Si (space group Fd-3m)."]}}, {"method": "optB86b-vdW", "program": "VASP 6.6.1", "values": {"formation energy": -0.803}}, {"method": "optB88-vdW", "program": "VASP 6.6.1", "values": {"formation energy": -0.775}}, {"method": "PBE+D3", "program": "our DFT code", "values": {"formation energy": -0.833}, "vCPU_hours": 0.46, "longest_run": "Our DFT code, PBE+D3 single point (16 atoms, 150 k-points, spin-polarised, light settings): 49 s on 4 vCPUs (Intel Xeon)"}, {"method": "rev-vdW-DF2", "program": "VASP 6.6.1", "values": {"formation energy": -0.792}}, {"method": "revPBE+D3", "program": "our DFT code", "values": {"formation energy": -0.873}, "vCPU_hours": 0.64, "longest_run": "Our DFT code, revPBE+D3 single point (16 atoms, 150 k-points, spin-polarised, light settings): 36 s on 16 vCPUs (Intel Xeon)"}, {"method": "rVV10", "program": "VASP 6.6.1", "values": {"formation energy": -0.7}}, {"method": "vdW-DF-cx", "program": "VASP 6.6.1", "values": {"formation energy": -0.823}}, {"method": "vdW-DF2", "program": "VASP 6.6.1", "values": {"formation energy": -0.622}}, {"method": "vdW-DF3-opt2", "program": "VASP 6.6.1", "values": {"formation energy": -0.797}}, {"method": "BEEF-vdW, with its ensemble's spread", "program": "VASP 6.6.1", "relaxed_again_from": "r²SCAN", "uncertainty_of_the_calculation": {"formation energy": 0.1}, "values": {"formation energy": -0.751}}], "meta-GGAs": [{"method": "LAK", "program": "VASP 6.6.1", "notes": ["Its formation energy is from hcp Sc (space group P6_3/mmc, ferromagnetic in LAK, unlike the real metal) and Si (space group Fd-3m)."], "values": {"formation energy": -0.745}}, {"method": "MS2", "program": "VASP 6.6.1", "values": {"formation energy": -0.757}, "notes_on_the_results": {"notes": ["Its formation energy is from hcp Sc (space group P6_3/mmc, ferromagnetic in MS2, unlike the real metal) and Si (space group Fd-3m)."]}}, {"method": "revTPSS", "program": "VASP 6.6.1", "notes": ["In our tests this functional took one or more elements, which it isn't run on, to energies that seem too low by over 0.1 eV per atom. A compound could do the same."], "values": {"formation energy": -0.851}}, {"method": "r²SCAN", "program": "our DFT code", "notes": ["Its formation energy is from hcp Sc (space group P6_3/mmc, ferromagnetic in r²SCAN, unlike the real metal; the moments lower it by about 40 meV per atom) and Si (space group Fd-3m)."], "values": {"formation energy": -0.81, "cohesive energy": 5.08}, "vCPU_hours": 0.69, "longest_run": "Our DFT code, r²SCAN single point (32 atoms, 108 k-points, spin-polarised, light settings): 37 s on 16 vCPUs (AMD EPYC)"}, {"method": "r²SCAN", "program": "VASP 6.6.1", "notes": ["Its formation energy is from hcp Sc (space group P6_3/mmc, ferromagnetic in r²SCAN, unlike the real metal; the moments lower it by about 40 meV per atom) and Si (space group Fd-3m)."], "values": {"formation energy": -0.807, "cohesive energy": 5.07}}, {"method": "r²SCAN", "program": "ABINIT 10.8.3", "notes": ["Its formation energy is from hcp Sc (space group P6_3/mmc, ferromagnetic in r²SCAN, unlike the real metal; the moments lower it by about 40 meV per atom) and Si (space group Fd-3m)."], "values": {"formation energy": -0.807}}, {"method": "r²SCAN+D3", "program": "our DFT code", "notes": ["Its formation energy is from hcp Sc (space group P6_3/mmc, ferromagnetic in r²SCAN+D3, unlike the real metal; the moments lower it by about 40 meV per atom) and Si (space group Fd-3m)."], "values": {"formation energy": -0.84}, "vCPU_hours": 1.2, "longest_run": "Our DFT code, r²SCAN+D3 single point (32 atoms, 108 k-points, spin-polarised, light settings): 64 s on 16 vCPUs (Intel Xeon)"}, {"method": "r²SCAN+D4", "program": "our DFT code", "notes": ["Its formation energy is from hcp Sc (space group P6_3/mmc, ferromagnetic in r²SCAN+D4, unlike the real metal; the moments lower it by about 40 meV per atom) and Si (space group Fd-3m)."], "values": {"formation energy": -0.826}, "vCPU_hours": 0.99, "longest_run": "Our DFT code, r²SCAN+D4 single point (16 atoms, 150 k-points, spin-polarised, light settings): 43 s on 16 vCPUs (Intel Xeon)"}, {"method": "r²SCAN+rVV10", "program": "our DFT code", "values": {"formation energy": -0.827, "cohesive energy": 5.27}, "vCPU_hours": 1.2, "longest_run": "Our DFT code, r²SCAN+rVV10 single point (32 atoms, 108 k-points, spin-polarised, light settings): 85 s on 16 vCPUs (Intel Xeon)", "notes_on_the_results": {"notes": ["Its formation energy is from hcp Sc (space group P6_3/mmc, ferromagnetic in r²SCAN+rVV10, unlike the real metal; the moments lower it by about 40 meV per atom) and Si (space group Fd-3m)."]}}, {"method": "SCAN", "program": "VASP 6.6.1", "notes": ["Its formation energy is from hcp Sc (space group P6_3/mmc, ferromagnetic in SCAN, unlike the real metal) and Si (space group Fd-3m)."], "values": {"formation energy": -0.801}}], "hybrid functionals": [{"method": "B3LYP", "program": "our DFT code", "values": {"formation energy": -0.759}, "vCPU_hours": 2.4, "longest_run": "Our DFT code, B3LYP relaxation (16 atoms, 80 k-points, 6 steps): 6.4 min on 16 vCPUs (Intel Xeon)", "notes_on_the_results": {"notes": ["Its formation energy is from hcp Sc (space group P6_3/mmc, ferromagnetic in the lowest state that our search found in B3LYP, unlike the real metal) and Si (space group Fd-3m)."]}}, {"method": "HSE06", "program": "our DFT code", "notes": ["Its formation energy is from hcp Sc (space group P6_3/mmc, ferromagnetic in the lowest state that our search found in HSE06, unlike the real metal; the moments lower it by about 60 meV per atom) and Si (space group Fd-3m)."], "values": {"formation energy": -0.827}, "vCPU_hours": 2.5, "longest_run": "Our DFT code, HSE06 relaxation (16 atoms, 80 k-points, 4 steps): 6.8 min on 16 vCPUs (Intel Xeon)"}, {"method": "HSE06", "program": "VASP 6.6.1", "notes": ["Its formation energy is from hcp Sc (space group P6_3/mmc, ferromagnetic in the lowest state that our search found in HSE06, unlike the real metal; the moments lower it by about 60 meV per atom) and Si (space group Fd-3m)."], "values": {"formation energy": -0.824}}, {"method": "HSE06+D3", "program": "our DFT code", "values": {"formation energy": -0.918}, "vCPU_hours": 2.8, "longest_run": "Our DFT code, HSE06+D3 relaxation (16 atoms, 80 k-points, 5 steps): 6.1 min on 16 vCPUs (Intel Xeon)", "notes_on_the_results": {"notes": ["Its formation energy is from hcp Sc (space group P6_3/mmc, ferromagnetic in the lowest state that our search found in HSE06+D3, unlike the real metal; the moments lower it by about 60 meV per atom) and Si (space group Fd-3m)."]}}, {"method": "HSEsol", "program": "our DFT code", "values": {"formation energy": -0.865}, "vCPU_hours": 2.5, "longest_run": "Our DFT code, HSEsol relaxation (16 atoms, 80 k-points, 5 steps): 7.0 min on 16 vCPUs (AMD EPYC)", "notes_on_the_results": {"notes": ["Its formation energy is from hcp Sc (space group P6_3/mmc, ferromagnetic in the lowest state that our search found in HSEsol, unlike the real metal) and Si (space group Fd-3m)."]}}, {"method": "PBE0", "program": "our DFT code", "values": {"formation energy": -0.827}, "vCPU_hours": 2.3, "longest_run": "Our DFT code, PBE0 relaxation (16 atoms, 80 k-points, 5 steps): 6.2 min on 16 vCPUs (AMD EPYC)", "notes_on_the_results": {"notes": ["Its formation energy is from hcp Sc (space group P6_3/mmc, ferromagnetic in the lowest state that our search found in PBE0, unlike the real metal) and Si (space group Fd-3m)."]}}, {"method": "r²SCAN0", "program": "our DFT code", "values": {"formation energy": -0.832}, "vCPU_hours": 2.5, "longest_run": "Our DFT code, r²SCAN0 relaxation (16 atoms, 80 k-points, 5 steps): 6.7 min on 16 vCPUs (Intel Xeon)", "notes_on_the_results": {"notes": ["Its formation energy is from hcp Sc (space group P6_3/mmc, ferromagnetic in the lowest state that our search found in r²SCAN0, unlike the real metal) and Si (space group Fd-3m)."]}}, {"method": "r²SCANh", "program": "our DFT code", "values": {"formation energy": -0.82}, "vCPU_hours": 2.3, "longest_run": "Our DFT code, r²SCANh relaxation (16 atoms, 80 k-points, 4 steps): 6.0 min on 16 vCPUs (AMD EPYC)", "notes_on_the_results": {"notes": ["Its formation energy is from hcp Sc (space group P6_3/mmc, ferromagnetic in the lowest state that our search found in r²SCANh, unlike the real metal; the moments lower it by about 75 meV per atom) and Si (space group Fd-3m)."]}}], "the RPA": [{"method": "RPA", "program": "VASP 6.6.1", "structure_from": "r²SCAN", "uncertainty_of_the_calculation": {"formation energy": 0.04, "cohesive energy": 0.17}, "notes": ["The RPA's orbitals, r²SCAN's and not PBEsol's, were chosen here partly because they matched measured energies and volumes slightly better, in tests that may have included this crystal."], "values": {"formation energy": -0.77, "cohesive energy": 4.91}}]}, "without_a_value": [{"methods": ["r²SCAN-L in VASP"], "why": "Our set-up doesn't run it."}, {"methods": ["OFR2 in VASP"], "why": "Our set-up doesn't run it."}, {"methods": ["AFQMC on cohesion, on r²SCAN in our DFT code"], "why": "Our set-up doesn't run it: As it's set up here, AFQMC walks closed shells at one k-point, so it takes only an insulator without moments, and this crystal isn't one."}, {"methods": ["diffusion Monte Carlo on cohesion, on r²SCAN in our DFT code"], "why": "Our set-up doesn't run it: As it's set up here, diffusion Monte Carlo takes only an insulator without moments, and this crystal isn't one."}]}